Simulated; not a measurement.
{"formula": "Zn2SnO4", "space_group": "Cmmm", "property": "point defect", "of": {"defect": "Sn on Zn's site"}, "method": {"name": "HSE06 supercell at one k-point, with the atoms held where r²SCAN left them after a search in PBEsol, and corrected for its size", "program": "VASP 6.6.1, with our DFT code for the band gap and the permittivities, and pydefect 0.10.1 for the correction"}, "notes": ["Charges from +2 to 0 were calculated, in a supercell of 63 atoms whose images lie 9.5 Å apart. There, at one mean-value k-point, away from Γ, VASP relaxed twelve defect structures with PBEsol, and then, with r²SCAN, the best at each charge that the defect held. A relaxation stops, often at its first step in the second functional, once it is predicted to gain under 4 meV more in the first or 8 meV in the second, and that gain is counted. One that runs out of steps may have up to 50 meV left. The size correction (after Kumagai and Oba) uses a static permittivity of 9 to 41 by axis.", "VASP then ran HSE06 on three of the defect's structures and on the perfect cell, with the atoms held. Those are the states that were stable in r²SCAN or might become so, and the hybrid hasn't tested any other charge. The valence-band top is the perfect cell's highest level, moved by r²SCAN's step from its k-point to the true top, and the gap of 2.5 eV is HSE06's by our DFT code. These values leave out spin–orbit coupling, which hardly changes the ground state's gap.", "Only the nearest neighbours are listed, so longer bonds may be left out.", "The remaining notes are on the crystal's structure and ground state.", "The gap of an oxide of Zn, Cd, In or tetravalent Sn in r²SCAN is often half the real one."], "caution": "Some of these results are doubtful; see the notes after them.", "structure": {"cell": {"a": 5.701, "b": 8.912, "c": 3.222}, "sites": [["Zn", "4i", 0, 0.163, 0], ["Sn", "2c", 0.5, 0, 0.5], ["O", "4g", 0.2533, 0, 0], ["O", "4j", 0, 0.2759, 0.5]], "relaxed_in": "r²SCAN", "starting_structure": "a guess, made by putting other elements into another crystal's structure, and relaxing or resizing it with learned potentials"}, "values": {"host_band_gap_eV": 2.48, "stable_charges": [2, 1, 0], "further_charges_may_be_stable": true, "transition_levels": [{"charges": "+2/+1", "above_valence_band_eV": 2.44, "below_conduction_band_eV": 0.05, "kind": "shallow donor"}, {"charges": "+1/0", "above_valence_band_eV": 2.47, "below_conduction_band_eV": 0.01, "kind": "shallow donor"}]}, "ground_state": {"method": "r²SCAN", "program": "our DFT code", "energy_above_hull_meV_per_atom": 51, "magnetic_order": "none"}, "notes_on_the_results": {"notes": ["As the Fermi level rises through the gap, the defect's charge goes from +2 to +1, then 0. (+2/+1) is shallow: no deeper state of its electron was found, and a hydrogen-like model with a calculated band mass of 0.21 free-electron masses binds it by roughly 0.049 eV. (+1/0) is shallow: no deeper state of its electron was found, and a hydrogen-like model with a calculated band mass of 0.21 free-electron masses binds it by roughly 0.012 eV. No negative state was found to be stable in the gap.", "Counting from the valence-band top, the study from r²SCAN's energies, in the same gap, has (+2/+1) shallow, about 0.049 eV from the conduction-band bottom by a hydrogen-like model; (+1/0) shallow, about 0.012 eV from the conduction-band bottom by a hydrogen-like model.", "At a charge of +2, it has 4 O at 1.94 to 2.13 Å, where Zn had 4 O at 1.90 to 2.05 Å, and lies 0.3 Å off the site.", "No run was made at a negative charge, since the search stops where PBEsol shows no level of the defect's own for more electrons, so such a state isn't ruled out.", "A shallow level's depth isn't the hybrid's own, since the model takes its mass and permittivity from the study in r²SCAN. HSE06 often makes so wide a gap too narrow, by a few tenths of an eV or, in the widest, by over 2 eV, so levels may lie further from one edge or both than is given, and one just inside the true gap may be missed.", "The remaining notes are on the crystal's structure and ground state.", "Another structure of this formula, one from the Materials Project in space group Imma, lies 32 meV per atom below the crystal."], "on_the_method": {"known_error": "This sort of defect wasn't checked systematically, but donors' levels deeper than 0.1 eV were 0.3 eV from measured ones on average, and anion vacancies' 0.5 eV."}}, "run_times": {"this_property": ["Our DFT code, r²SCAN single point (7 atoms, 120 k-points): 4 s on 4 vCPUs (AMD EPYC).", "Our DFT code, HSE06 single point with band energies (7 atoms, 225 k-points, bands at 3 k-points): 39 s on 16 vCPUs (AMD EPYC).", "Our DFT code, r²SCAN single point with band energies (7 atoms, 250 k-points, bands at 4 k-points): 6 s on 4 vCPUs (AMD EPYC).", "Our DFT code, r²SCAN DFPT Γ-point phonons, permittivity and Born charges with their ground state (7 atoms, 288 k-points, further k-points of its own for the field's response): 37 s on 16 vCPUs (AMD EPYC).", "pydefect, finite-size charge corrections, 12 runs: 2 to 3 s each on 4 vCPUs (AMD EPYC), summing to 28 s.", "Its runs, timed or not, include those on the perfect crystal, and the semilocal search for the defect's structures."]}}